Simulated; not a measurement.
{"formula": "La5Sn2As", "space_group": "I4/mcm", "property": "magnetic moments under pressure", "method": {"name": "r²SCAN, from cells of slightly less and more volume with the shape and atoms relaxed, at 0 K", "program": "dft", "known_error": "In our tests of r²SCAN on three strongly magnetic metals, the net moment's fall with pressure was within 12% of the measured one in two of them, but three times too small in YFe₂, and in 29 crystals whose d ln m/d ln V was 1 or more, another meta-GGA found no magnetic order in half, and typically differed by a factor of two in the rest."}, "notes": ["The values leave out spin–orbit coupling.", "The remaining notes are on the crystal's structure and ground state.", "r²SCAN can give a metal moments that are too large, or that the real one lacks, and can choose the wrong order."], "caution": "The crystal's structure or ground state is in some doubt; see the notes after the results.", "values": {"log_moment_slope_with_log_volume": 3.23, "hydrostatic_bulk_modulus_GPa": 42.5}, "structure": {"cell": {"a": 8.453, "c": 14.065}, "sites": [["La", "4c", 0, 0, 0], ["La", "16l", 0.1684, 0.6684, 0.1542], ["Sn", "8h", 0.3706, 0.8706, 0], ["As", "4a", 0, 0, 0.25]], "relaxed_in": "r²SCAN", "starting_structure": "a guess, made by putting other elements into a known structure and scaling its cell"}, "ground_state": {"method": "r²SCAN", "program": "dft", "energy_above_hull_meV_per_atom": 125, "magnetic_order": "ferromagnetic", "kind_of_order_is_decided_in_this_method": false}, "notes_on_the_results": {"notes": ["With 2% less and more volume (steps of 0.02 in ln V), and the shape and atoms relaxed, in the same magnetic order, the pressure changes by +0.90 and −0.80 GPa, which is a bulk modulus of 42.5 GPa. Each 1% of volume changes a by 0.20% and c by 0.60%.", "The integral of the spin density's size, which is 0.42 μB per atom, changes by −6.69% when squeezed and by +6.21% when stretched, so d ln m/d ln V is 3.23. The net moment changes by −0.196 and +0.180 μB per formula unit.", "The remaining notes are on the crystal's structure and ground state.", "The magnetic order is undecided, since the lowest states are too close to rank with confidence."]}, "run_times": {"this_property": ["r²SCAN relaxation in a fixed cell, 5 runs (16 atoms, 200 k-points, spin-polarised): from 67 s (1 step) to 2.5 min (4 steps) on 16 vCPUs (Intel Xeon), summing to 8.9 min."]}}